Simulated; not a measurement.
{"formula": "HfZrO4", "space_group": "Cmmm", "property": "a dopant's or impurity's charge states, levels and formation energy", "of": {"defect": "Pd on Hf's site"}, "series": ["Guests on Hf's site in HfZrO4 (Cmmm)", "Pd on Hf's site in different crystals"], "results": {"r²SCAN": {"method": {"name": "r²SCAN supercell at one k-point, searched from several starting structures in PBEsol, corrected for its size, and set against HSE06's band edges, with the energies of the states that are stable or nearly so from a larger supercell of 144 atoms", "program": "VASP 6.6.1 for the supercells and the alignment of the band edges, and our DFT code for the host's permittivities, gap in HSE06 and competing phases, with our own scripts for the search, the relaxations and the size correction", "known_error": "As it's run here, against 33 measured levels of 4d and 5d metals on a site (21 in Si or Ge), this method was 0.18 eV off on average, or 14% of the gap (35% at worst), and mostly too high, where guessing mid-gap is 26% off. Any that it didn't find in the gap (5) count as at its edge. That passed our mark. The tests of the method as it's run here weren't blind: the calculation, and our rules for which values count, were refined after results on those cases had been seen, though nothing was fitted to them. Formation energies were checked only for 8 interstitial 3d metals in Si, and were 0.43 eV (16%) from measured ones on average, and mostly too low.", "formation_energies": "They are VASP's, all lowered by 0.21 eV, which is our DFT code's difference from it on single points at a charge of −2, each with its own elements. That is because VASP's PAW files here are lighter. At a charge of +2 the shifted energy still lies about 0.19 eV above our DFT code's."}, "values": {"host_band_gap_in_HSE06_eV": 5.3, "stable_charges": [0, -1, -2, -3, -4], "further_charges_may_be_stable": true, "transition_levels": [{"charges": "0/-1", "above_valence_band_eV": 2.37, "below_conduction_band_eV": 2.93}, {"charges": "-1/-2", "above_valence_band_eV": 2.57, "below_conduction_band_eV": 2.73}, {"charges": "-2/-3", "above_valence_band_eV": 4.01, "below_conduction_band_eV": 1.28}, {"charges": "-3/-4", "above_valence_band_eV": 4.26, "below_conduction_band_eV": 1.04}], "formation_energy_with_fermi_level_at_valence_band_top_eV": {"0": 1.47, "-1": 3.84, "-2": 6.41, "-3": 10.42, "-4": 14.68}, "formation_energy_with_fermi_level_in_mid_gap_eV": 1.11, "growth_for_these_energies": {"favours_the_defect": "most", "chemical_potentials_from_elements_at_0_K_eV": {"Pd": -0.08, "Hf": -9.21}, "in_equilibrium_with": ["the phases into which the crystal would decompose, in its place", "O₂ gas at 1000 K and 1 bar", "solid PdO from the Materials Project", "solid HfO₂ from the Materials Project"]}, "unpaired_electrons": {"0": 0, "-1": 1, "-2": 2, "-3": 1, "-4": 0}}, "bader_charges": {"method": "Bader's partition of r²SCAN's density in our DFT code, on VASP's structures and spins, in units of e. They are usually much smaller than formal charges.", "by_the_cell's_charge": {"+2": {"guest": 1.52, "atom_that_it_replaces": 2.75, "nearest_neighbours": [{"element": "O", "count": 6, "mean_charge": -0.96, "in_the_perfect_crystal": -1.37}]}, "0": {"guest": 1.56, "atom_that_it_replaces": 2.75, "nearest_neighbours": [{"element": "O", "count": 6, "mean_charge": -1.18, "in_the_perfect_crystal": -1.37}]}, "−1": {"guest": 1.35, "atom_that_it_replaces": 2.75, "nearest_neighbours": [{"element": "O", "count": 6, "mean_charge": -1.23, "in_the_perfect_crystal": -1.37}]}, "−2": {"guest": 1.13, "atom_that_it_replaces": 2.75, "nearest_neighbours": [{"element": "O", "count": 6, "mean_charge": -1.27, "in_the_perfect_crystal": -1.37}]}, "−3": {"guest": 0.7, "atom_that_it_replaces": 2.75, "nearest_neighbours": [{"element": "O", "count": 6, "mean_charge": -1.28, "in_the_perfect_crystal": -1.37}]}, "−4": {"guest": 0.12, "atom_that_it_replaces": 2.75, "nearest_neighbours": [{"element": "O", "count": 2, "mean_charge": -1.23, "in_the_perfect_crystal": -1.37}]}}}, "second_code": {"method": "Our DFT code repeated the stable states in r²SCAN as single points on VASP's structures and spins, with its own PAW files and its own energies of the elements. It then searched each for a lower electronic state, with the spin free and the atoms held. The structures, the band edges, any change in a larger supercell and any hydrogen-like estimate are taken from the first calculation, so those aren't checked.", "levels_above_valence_band": {"(0/−1)": {"VASP_eV": 2.37, "dft_eV": 2.43, "difference_as_percent_of_the_gap": 1.0}, "(−1/−2)": {"VASP_eV": 2.57, "dft_eV": 2.59, "difference_as_percent_of_the_gap": 0.4}, "(−2/−3)": {"VASP_eV": 4.01, "dft_eV": 4.06, "difference_as_percent_of_the_gap": 0.9}, "(−3/−4)": {"VASP_eV": 4.26, "dft_eV": 4.26, "difference_as_percent_of_the_gap": 0.1}}, "formation_energy_from_the_elements_in_mid_gap": {"VASP_eV": 10.45, "dft_eV": 10.24, "difference_as_percent": -2.0}, "search_by_charge": {"+2": "It found no state more than 0.05 eV lower.", "0": "It found no state more than 0.05 eV lower.", "−1": "It found no state more than 0.05 eV lower.", "−2": "It found no state more than 0.05 eV lower.", "−3": "It found no state more than 0.05 eV lower.", "−4": "It found no state more than 0.05 eV lower."}}, "g0w0": {"method": "Our DFT code ran G₀W₀ from r²SCAN, without spin–orbit coupling, on the host's own cell, with a k-mesh of 5×3×3, and on the defect's closed shells, with the supercell's 72 sites and one k-point. A closed shell's quasiparticle gives the level with the atoms held, and our own code corrects that for the cell's size, taking its charge as a point. VASP's energy of the relaxation that follows is added where an electron leaves, and subtracted where one arrives. A level that takes several electrons at once is the mean of its steps. These levels weren't converged in the cell's size or checked against measurements, and a d or f level can depend strongly on the functional from which G₀W₀ starts.", "host's_gap_eV": 5.73, "levels": {"(0/−1)": {"r²SCAN's_level_as_percent_of_HSE06's_gap": 45, "G₀W₀'s_level_above_its_valence_band_eV": 2.44, "as_percent_of_its_gap": 43, "steps": [{"from_charge": 0, "to_charge": -1, "G₀W₀'s_level_with_the_atoms_held_eV": 3.58, "r²SCAN's_relaxation_energy_eV": 1.15}]}, "(−3/−4)": {"r²SCAN's_level_as_percent_of_HSE06's_gap": 80, "G₀W₀'s_level_above_its_valence_band_eV": 4.44, "as_percent_of_its_gap": 77, "steps": [{"from_charge": -4, "to_charge": -3, "G₀W₀'s_level_with_the_atoms_held_eV": 2.5, "change_in_a_larger_supercell_eV": 0.15}]}}}}, "HSE06": {"method": {"name": "HSE06 supercell at one k-point, with the atoms relaxed from where r²SCAN left them after a search in PBEsol, and corrected for its size, with r²SCAN's changes of energy in a larger supercell of 144 atoms", "program": "Our DFT code, after the semilocal runs in VASP 6.6.1, with our own scripts for the search, the relaxations and the size correction", "known_error": "As it's run here, against 33 measured levels of 4d and 5d metals on a site (21 in Si or Ge), this method was 0.12 eV off on average, or 10% of the gap (32% at worst), and mostly too high, where guessing mid-gap is 26% off. Any that it didn't find in the gap (6) count as at its edge. That passed our mark. The tests of the method as it's run here weren't blind: the calculation, and our rules for which values count, were refined after results on those cases had been seen, though nothing was fitted to them."}, "values": {"host_band_gap_eV": 5.36, "stable_charges": [0, -1, -2, -3, -4], "further_charges_may_be_stable": true, "transition_levels": [{"charges": "0/-1", "above_valence_band_eV": 2.25, "below_conduction_band_eV": 3.11}, {"charges": "-1/-2", "above_valence_band_eV": 2.48, "below_conduction_band_eV": 2.88}, {"charges": "-2/-3", "above_valence_band_eV": 3.92, "below_conduction_band_eV": 1.43}, {"charges": "-3/-4", "above_valence_band_eV": 4.58, "below_conduction_band_eV": 0.78}], "capture_of_a_carrier": {"charge_before": -1, "captures": "electron", "zero_phonon_line_eV": 2.88, "relaxation_energy_eV": 1.31, "mean_phonon_energy_meV": 74, "huang_rhys_factor": 17.6, "classical_barrier_to_nonradiative_capture_eV": 0.47, "emission_peak_if_radiative_eV": 1.57, "emission_width_at_300_K_eV": 0.78}}}, "DD-RSH-CAM": {"method": {"name": "DD-RSH-CAM supercell at one k-point, with the atoms relaxed from where r²SCAN left them after a search in PBEsol, and corrected for its size, with r²SCAN's changes of energy in a larger supercell of 144 atoms", "program": "Our DFT code, after the semilocal runs in VASP 6.6.1, with our own scripts for the search, the relaxations and the size correction", "known_error": "As it's run here, against 31 measured levels of 4d and 5d metals on a site (21 in Si or Ge), this method was 0.17 eV off on average, or 13% of the gap (32% at worst), and mostly too high, where guessing mid-gap is 25% off. Any that it didn't find in the gap (6) count as at its edge. That passed our mark. It gave no value for 2 more. The tests of the method as it's run here weren't blind: the calculation, and our rules for which values count, were refined after results on those cases had been seen, though nothing was fitted to them."}, "values": {"host_band_gap_eV": 6.52, "stable_charges": [0, -1, -2, -3, -4], "further_charges_may_be_stable": true, "transition_levels": [{"charges": "0/-1", "above_valence_band_eV": 2.63, "below_conduction_band_eV": 3.89}, {"charges": "-1/-2", "above_valence_band_eV": 2.7, "below_conduction_band_eV": 3.82}, {"charges": "-2/-3", "above_valence_band_eV": 4.82, "below_conduction_band_eV": 1.7}, {"charges": "-3/-4", "above_valence_band_eV": 5.77, "below_conduction_band_eV": 0.75}], "capture_of_a_carrier": {"charge_before": -1, "captures": "electron", "zero_phonon_line_eV": 3.82, "relaxation_energy_eV": 1.5, "mean_phonon_energy_meV": 76, "huang_rhys_factor": 19.6, "classical_barrier_to_nonradiative_capture_eV": 0.9, "emission_peak_if_radiative_eV": 2.32, "emission_width_at_300_K_eV": 0.84}}}}, "formation_energy_from_the_elements_in_mid_gap": {"about": "The guest comes from its element at 0 K, and any atom that it replaces returns to its own, so no compound limits their chemical potentials. The Fermi level is in the middle of HSE06's gap, and each method has its own lowest charge there. The elements have r²SCAN's structures and magnetic orders in each method, but for weak moments and moves worth under 0.05 eV, and any change that r²SCAN found in a larger supercell is added in each. Unless it's noted otherwise, the r²SCAN and rev-vdW-DF2 values are VASP's, shifted by our DFT code's difference from it on single points in r²SCAN. The HSE06 value comes from the same code and supercells as its levels, with no dispersion forces. The rev-vdW-DF2 value comes from single points in VASP on r²SCAN's structures and spins, at each charge within 0.5 eV of the lowest in r²SCAN. HSE06's and rev-vdW-DF2's formation energies haven't been checked against measurements. The charge in mid-gap is −2 in r²SCAN, −2 in HSE06, −1 in rev-vdW-DF2. HSE06's value rests on elemental Hf and Pd, and a hybrid is poorly suited to a metal with partly filled d bands. The shift of VASP's values is 0.21 eV downwards.", "r²SCAN": {"program": "VASP, shifted towards our DFT code", "charge": -2, "energy_eV": 10.24}, "HSE06": {"program": "our DFT code", "charge": -2, "energy_eV": 10.01, "by_charge_with_fermi_level_at_valence_band_top_eV": {"0": 10.64, "−1": 12.89, "−2": 15.37, "−3": 19.29, "−4": 23.87}}, "rev-vdW-DF2": {"program": "VASP, shifted towards our DFT code", "charge": -1, "energy_eV": 9.9}, "agreement": {"on_the_sign": "they agree", "spread_eV": 0.34, "spread_as_percent_of_the_mean_size": 3}}, "explaining_quantities": {"about": "These are for the first supercell, and the charges that came out stable, except those whose energy is only an estimate. Each functional relaxes from the last one's structure, and stops once it's predicted to gain under 8 meV more (16 in r²SCAN, after its first step), so distances may be a few hundredths of an Å off its own minimum, or still the last one's. One k-point can split bonds that should be equal, by as much as 6% for a soft centre in a narrow gap, and so a splitting of that size doesn't show a real distortion. A guest's move off its site may be false too. Orbitals are Kohn–Sham ones at the supercell's one k-point, which misses the band edges, and count from that functional's own valence-band top with no correction for the cell's charge, so they aren't transition levels. The nearest atoms needn't all be bonded.", "host_band_edges_on_r²SCAN's_structure_with_the_mean_potentials_aligned": {"r²SCAN": {"valence_band_top_eV": 0.0, "conduction_band_bottom_eV": 4.17}, "HSE06": {"valence_band_top_eV": -0.7, "conduction_band_bottom_eV": 4.59}}, "host_static_permittivity_in_r²SCAN_principal_values": [27.3, 30.3, 32.2], "r²SCAN": {"moments_and_shares": "within VASP's atomic spheres", "nearest_atoms_of_the_replaced_atom_Å": {"O": [2.08, 2.08, 2.09, 2.09, 2.09, 2.09]}, "by_charge": {"+2": {"is_settled": false, "no_atom_moved_in_this_functional": true, "nearest_atoms_Å": {"O": [1.96, 2.0, 2.02, 2.03, 2.03]}, "guest_off_its_site_Å": 0.16, "largest_move_of_a_host_atom_Å": 1.0, "the_cell's_moment_μB": 0, "highest_filled_orbital": {"eV": -0.1, "percent_on_the_guest": 12}, "lowest_empty_orbital": {"eV": 1.86, "percent_on_the_guest": 49}}, "0": {"no_atom_moved_in_this_functional": true, "nearest_atoms_Å": {"O": [2.02, 2.02, 2.04, 2.04, 2.04, 2.04]}, "guest_off_its_site_Å": 0.0, "largest_move_of_a_host_atom_Å": 0.06, "the_cell's_moment_μB": 0, "highest_filled_orbital": {"eV": -0.07, "percent_on_the_guest": 20}, "lowest_empty_orbital": {"eV": 2.11, "percent_on_the_guest": 51}}, "-1": {"no_atom_moved_in_this_functional": true, "nearest_atoms_Å": {"O": [2.05, 2.05, 2.06, 2.06, 2.27, 2.27]}, "guest_off_its_site_Å": 0.0, "largest_move_of_a_host_atom_Å": 0.18, "the_cell's_moment_μB": 1, "moment_on_the_guest_μB": 0.63, "highest_filled_orbital": {"eV": 1.22, "percent_on_the_guest": 51}, "lowest_empty_orbital": {"eV": 2.23, "percent_on_the_guest": 54}}, "-2": {"nearest_atoms_Å": {"O": [2.16, 2.16, 2.25, 2.25, 2.26, 2.26]}, "guest_off_its_site_Å": 0.0, "largest_move_of_a_host_atom_Å": 0.17, "the_cell's_moment_μB": 2, "moment_on_the_guest_μB": 1.39, "highest_filled_orbital": {"eV": 1.3, "percent_on_the_guest": 55}, "lowest_empty_orbital": {"eV": 3.04, "percent_on_the_guest": 70}}, "-3": {"nearest_atoms_Å": {"O": [2.17, 2.17, 2.27, 2.27, 2.55, 2.55]}, "guest_off_its_site_Å": 0.0, "largest_move_of_a_host_atom_Å": 0.46, "the_cell's_moment_μB": 1, "moment_on_the_guest_μB": 0.79, "highest_filled_orbital": {"eV": 2.92, "percent_on_the_guest": 81}, "lowest_empty_orbital": {"eV": 3.92, "percent_on_the_guest": 62}}, "-4": {"nearest_atoms_Å": {"O": [2.02, 2.62, 2.73], "Hf": [2.76], "Zr": [2.85]}, "guest_off_its_site_Å": 1.2, "largest_move_of_a_host_atom_Å": 0.78, "the_cell's_moment_μB": 0, "highest_filled_orbital": {"eV": 1.95, "percent_on_the_guest": 71}, "lowest_empty_orbital": {"eV": 4.32, "percent_on_the_guest": 1}}}}, "HSE06": {"moments_and_shares": "Hirshfeld's and Voronoi's, in our DFT code", "nearest_atoms_of_the_replaced_atom_Å": {"O": [2.09, 2.09, 2.1, 2.1, 2.1, 2.1]}, "by_charge": {"+2": {"is_settled": false, "nearest_atoms_Å": {"O": [1.95, 1.97, 1.99, 1.99]}, "guest_off_its_site_Å": 0.17, "largest_move_of_a_host_atom_Å": 1.01, "the_cell's_moment_μB": 0, "highest_filled_orbital": {"eV": -0.13, "percent_on_the_guest": 3}, "lowest_empty_orbital": {"eV": 3.25, "percent_on_the_guest": 43}}, "+1": {"is_settled": false, "nearest_atoms_Å": {"O": [1.97, 1.98, 2.02, 2.02, 2.02, 2.02]}, "guest_off_its_site_Å": 0.03, "largest_move_of_a_host_atom_Å": 0.18, "the_cell's_moment_μB": 1, "moment_on_the_guest_μB": 0.09, "highest_filled_orbital": {"eV": -0.14, "percent_on_the_guest": 0}, "lowest_empty_orbital": {"eV": 1.53, "percent_on_the_guest": 8}}, "0": {"nearest_atoms_Å": {"O": [2.02, 2.02, 2.03, 2.03, 2.03, 2.03]}, "guest_off_its_site_Å": 0.0, "largest_move_of_a_host_atom_Å": 0.07, "the_cell's_moment_μB": 0, "highest_filled_orbital": {"eV": -0.11, "percent_on_the_guest": 2}, "lowest_empty_orbital": {"eV": 3.36, "percent_on_the_guest": 44}}, "-1": {"nearest_atoms_Å": {"O": [2.04, 2.04, 2.07, 2.07, 2.26, 2.26]}, "guest_off_its_site_Å": 0.0, "largest_move_of_a_host_atom_Å": 0.17, "the_cell's_moment_μB": 1, "moment_on_the_guest_μB": 0.64, "highest_filled_orbital": {"eV": 0.99, "percent_on_the_guest": 39}, "lowest_empty_orbital": {"eV": 3.48, "percent_on_the_guest": 48}}, "-2": {"nearest_atoms_Å": {"O": [2.17, 2.17, 2.25, 2.25, 2.25, 2.25]}, "guest_off_its_site_Å": 0.0, "largest_move_of_a_host_atom_Å": 0.16, "the_cell's_moment_μB": 2, "moment_on_the_guest_μB": 1.42, "highest_filled_orbital": {"eV": 1.21, "percent_on_the_guest": 44}, "lowest_empty_orbital": {"eV": 4.55, "percent_on_the_guest": 63}}, "-3": {"nearest_atoms_Å": {"O": [2.19, 2.19, 2.29, 2.29, 2.55, 2.55]}, "guest_off_its_site_Å": 0.0, "largest_move_of_a_host_atom_Å": 0.46, "the_cell's_moment_μB": 1, "moment_on_the_guest_μB": 0.8, "highest_filled_orbital": {"eV": 2.76, "percent_on_the_guest": 73}, "lowest_empty_orbital": {"eV": 5.45, "percent_on_the_guest": 0}}, "-4": {"nearest_atoms_Å": {"O": [2.63, 2.75], "Hf": [2.75], "Zr": [2.84]}, "guest_off_its_site_Å": 1.21, "largest_move_of_a_host_atom_Å": 0.76, "the_cell's_moment_μB": 0, "highest_filled_orbital": {"eV": 2.26, "percent_on_the_guest": 61}, "lowest_empty_orbital": {"eV": 5.49, "percent_on_the_guest": 1}}}}, "DD-RSH-CAM": {"moments_and_shares": "Hirshfeld's and Voronoi's, in our DFT code", "nearest_atoms_of_the_replaced_atom_Å": {"O": [2.09, 2.09, 2.09, 2.09, 2.1, 2.1]}, "by_charge": {"+2": {"is_settled": false, "nearest_atoms_Å": {"O": [1.95, 1.96, 1.98, 1.98, 2.0]}, "guest_off_its_site_Å": 0.19, "largest_move_of_a_host_atom_Å": 1.03, "the_cell's_moment_μB": 0, "highest_filled_orbital": {"eV": -0.13, "percent_on_the_guest": 1}, "lowest_empty_orbital": {"eV": 4.52, "percent_on_the_guest": 43}}, "+1": {"is_settled": false, "nearest_atoms_Å": {"O": [1.96, 2.0, 2.0]}, "guest_off_its_site_Å": 0.05, "largest_move_of_a_host_atom_Å": 0.19, "the_cell's_moment_μB": 1, "moment_on_the_guest_μB": 0.03, "highest_filled_orbital": {"eV": -0.14, "percent_on_the_guest": 0}, "lowest_empty_orbital": {"eV": 3.48, "percent_on_the_guest": 3}}, "0": {"nearest_atoms_Å": {"O": [2.02, 2.02, 2.02, 2.02, 2.02, 2.02]}, "guest_off_its_site_Å": 0.0, "largest_move_of_a_host_atom_Å": 0.08, "the_cell's_moment_μB": 0, "highest_filled_orbital": {"eV": -0.13, "percent_on_the_guest": 0}, "lowest_empty_orbital": {"eV": 4.62, "percent_on_the_guest": 45}}, "-1": {"nearest_atoms_Å": {"O": [2.03, 2.03, 2.07, 2.07, 2.26, 2.26]}, "guest_off_its_site_Å": 0.0, "largest_move_of_a_host_atom_Å": 0.17, "the_cell's_moment_μB": 1, "moment_on_the_guest_μB": 0.71, "highest_filled_orbital": {"eV": 0.65, "percent_on_the_guest": 31}, "lowest_empty_orbital": {"eV": 4.61, "percent_on_the_guest": 48}}, "-2": {"nearest_atoms_Å": {"O": [2.19, 2.19, 2.25, 2.25, 2.25, 2.25]}, "guest_off_its_site_Å": 0.0, "largest_move_of_a_host_atom_Å": 0.16, "the_cell's_moment_μB": 2, "moment_on_the_guest_μB": 1.51, "highest_filled_orbital": {"eV": 0.68, "percent_on_the_guest": 34}, "lowest_empty_orbital": {"eV": 6.17, "percent_on_the_guest": 62}}, "-3": {"nearest_atoms_Å": {"O": [2.23, 2.23, 2.33, 2.33, 2.54, 2.54]}, "guest_off_its_site_Å": 0.0, "largest_move_of_a_host_atom_Å": 0.45, "the_cell's_moment_μB": 1, "moment_on_the_guest_μB": 0.85, "highest_filled_orbital": {"eV": 2.74, "percent_on_the_guest": 72}, "lowest_empty_orbital": {"eV": 6.63, "percent_on_the_guest": 0}}, "-4": {"nearest_atoms_Å": {"O": [2.67, 2.78], "Hf": [2.76], "Zr": [2.83]}, "guest_off_its_site_Å": 1.22, "largest_move_of_a_host_atom_Å": 0.72, "the_cell's_moment_μB": 0, "highest_filled_orbital": {"eV": 2.59, "percent_on_the_guest": 62}, "lowest_empty_orbital": {"eV": 6.64, "percent_on_the_guest": 1}}}}}, "structure": {"host": {"relaxed_in": "r²SCAN", "relaxed_by": "our DFT code", "cell": {"a": 6.855, "b": 6.871, "c": 3.238}, "sites": [["Hf", "2a", 0, 0, 0], ["Zr", "2c", 0.5, 0, 0.5], ["O", "4g", 0.3043, 0, 0], ["O", "4j", 0, 0.1935, 0.5]], "starting_structure": "a calculated one from the Materials Project"}, "defect_in_r²SCAN": {"supercell_vectors_Å": [[6.855, -6.871, 0.0], [-6.855, -6.871, 0.0], [0.0, 0.0, -9.715]], "the_16_nearest_atoms_from_the_guest_by_charge_Å": {"+2, not settled": [["O", -1.96, -0.02, -0.01], ["O", 1.76, 0.67, 0.66], ["O", 0.09, -1.28, -1.55], ["O", 0.05, -1.25, 1.59], ["O", 0.68, 1.26, 1.43], ["O", 0.09, 1.33, -1.53], ["Hf", 0.17, 0.07, -3.14], ["Hf", 0.17, -0.12, 3.36], ["O", -1.2, -3.41, 0.02], ["O", -1.18, 3.44, 0.07], ["Zr", -3.27, 0.04, -1.63], ["Zr", -3.28, 0.04, 1.63], ["O", 1.49, -3.4, 0.02], ["O", -1.87, 0.1, 3.22], ["O", -1.9, 0.06, -3.22], ["Zr", 0.14, -3.37, 1.63]], "0": [["O", -2.02, 0.0, 0.0], ["O", 2.02, 0.0, 0.0], ["O", 0.0, 1.3, 1.57], ["O", 0.0, 1.3, -1.58], ["O", 0.0, -1.3, 1.57], ["O", 0.0, -1.3, -1.57], ["Hf", 0.0, 0.0, -3.22], ["Hf", 0.0, 0.0, 3.22], ["O", -1.35, 3.44, 0.0], ["O", 1.35, 3.44, 0.0], ["O", -1.35, -3.45, 0.0], ["O", 1.35, -3.45, 0.0], ["Zr", -3.39, 0.0, -1.62], ["Zr", 3.39, 0.0, 1.62], ["Zr", -3.39, 0.0, 1.62], ["Zr", 3.39, 0.0, -1.62]], "-1": [["O", 0.0, 1.3, -1.58], ["O", 0.0, -1.3, 1.58], ["O", 2.06, 0.0, 0.0], ["O", -2.06, 0.0, 0.0], ["O", 0.0, 1.41, 1.77], ["O", 0.0, -1.41, -1.77], ["Hf", 0.0, -0.01, -3.21], ["Hf", 0.0, 0.01, 3.21], ["O", -1.35, 3.45, 0.0], ["O", 1.35, 3.45, 0.0], ["O", -1.35, -3.45, 0.0], ["O", 1.35, -3.45, 0.0], ["Zr", 3.38, 0.0, -1.61], ["Zr", -3.38, 0.0, 1.61], ["Zr", 3.39, 0.0, 1.61], ["Zr", -3.39, -0.01, -1.61]], "-2": [["O", 2.16, 0.0, 0.0], ["O", -2.16, 0.0, 0.0], ["O", 0.0, -1.4, 1.76], ["O", 0.0, -1.4, -1.76], ["O", 0.0, 1.41, 1.76], ["O", 0.0, 1.41, -1.76], ["Hf", 0.0, 0.0, 3.21], ["Hf", 0.0, 0.0, -3.21], ["O", -1.35, -3.45, 0.0], ["O", 1.35, -3.45, 0.0], ["O", 1.35, 3.45, 0.0], ["O", -1.35, 3.45, 0.0], ["Zr", 3.39, 0.0, -1.6], ["Zr", 3.39, 0.0, 1.6], ["Zr", -3.39, 0.0, 1.6], ["Zr", -3.4, 0.0, -1.6]], "-3": [["O", 2.17, 0.0, 0.0], ["O", -2.17, 0.0, 0.0], ["O", 0.0, 1.42, -1.78], ["O", 0.0, -1.42, 1.78], ["O", 0.0, -1.56, -2.02], ["O", 0.0, 1.56, 2.02], ["Hf", 0.0, 0.01, -3.2], ["Hf", 0.0, -0.01, 3.2], ["O", 1.35, 3.46, 0.0], ["O", -1.35, 3.46, 0.0], ["O", -1.35, -3.46, 0.0], ["O", 1.35, -3.46, 0.0], ["Zr", 3.38, -0.01, -1.6], ["Zr", -3.38, 0.01, 1.6], ["Zr", 3.38, 0.01, 1.6], ["Zr", -3.38, -0.01, -1.6]], "-4": [["O", -1.56, -0.94, 0.84], ["O", 1.24, 0.77, -1.4], ["O", 0.63, 0.67, 2.45], ["O", 0.68, -2.31, -1.29], ["Hf", 0.66, -0.79, -2.56], ["Zr", -2.59, -0.75, -0.92], ["Zr", 0.62, 2.62, -0.97], ["O", 2.79, -0.8, 0.62], ["O", -0.74, 2.81, 0.68], ["O", -1.44, -0.81, -2.68], ["O", -2.81, 1.35, -0.95], ["O", 1.99, 2.71, 0.65], ["O", 0.65, -2.26, 2.53], ["Zr", 0.63, 2.62, 2.28], ["O", -0.73, 2.64, -2.58], ["Zr", -2.89, -0.8, 2.29]]}}}, "notes": {"on all the methods": ["Charges from +2 to −4 were calculated, in a supercell of 72 atoms whose images lie 9.7 Å apart. There, at one mean-value k-point, away from Γ, VASP relaxed 94 defect structures with PBEsol, and then, with r²SCAN, the best at each charge that the defect held. A relaxation stops, often at its first step in the second functional, once it is predicted to gain under 4 meV more in the first or 8 meV in the second (16 after its first step), and that gain is counted. One that runs out of steps may have up to 50 meV left. The size correction (after Kumagai and Oba) uses a static permittivity of 27 to 32 by axis. Of the structures in PBEsol, 44 began from random distortions, at charges of +2, +1, 0, −1, −2, −3 and −4. Where PBEsol left other forms near the best there, the lowest few were relaxed in r²SCAN too. Next, four in PBEsol began from the best structure of a nearby charge. Last, at +2, eleven in PBEsol began with two of the host's O atoms joined. That stage found no clearly lower state that is counted. Since the first supercell's size can decide between close structures, one more of them, at a charge of −3, was relaxed in r²SCAN in a larger one too. No clearly lower state came of that.", "Only the nearest neighbours are listed, so longer bonds may be left out.", "Every value leaves out spin–orbit coupling, which in r²SCAN hardly changes the host's gap.", "The host was relaxed with its symmetry kept. On a coarser k-mesh that both codes took, VASP's gap with the supercell's PAW files differs from our DFT code's in HSE06 by −0.014 eV (−0.3%), and in DD-RSH-CAM by −0.007 eV (−0.1%).", "DD-RSH-CAM's share of exact exchange comes from the electronic permittivity in r²SCAN, and wasn't made self-consistent. Fitted to the screening in the random-phase approximation on r²SCAN's bands, its inverse range is 1.44 Å⁻¹.", "The search can still miss a lower structure. In 91 settled defects of a random sample, twelve further random starting structures at each charge that they held lowered the least energy at some Fermi level by over 0.1 eV in 11, in r²SCAN's first supercell. The median of those falls was 0.4 eV (17% of the gap), and the largest 1.9 eV. Counting unstable charges too, 27 of 424 states fell by over 0.1 eV. This record's values include no such further random structures.", "To scale any error here, 0.1 eV is 1.9% of this crystal's gap in HSE06. The tests and other runs of ours that the methods' notes cite mostly used earlier builds of the programs."], "on r²SCAN": ["Aligned by the mean electrostatic potential, HSE06's valence-band top lies 0.70 eV below r²SCAN's, and its conduction-band bottom 0.42 eV above r²SCAN's, whose gap is 4.17 eV with the supercell's settings. Unless it is said below, a deep level stays put while those edges move, so its depth changes by that edge's shift.", "With r²SCAN, VASP also relaxed the states that are stable or nearly so in a larger supercell, of 144 atoms whose images lie 13.7 Å apart, and corrected them likewise. That changed their energies by +0.04 eV at +2, +0.03 eV at +1, +0.03 eV at 0, +0.04 eV at −1, +0.09 eV at −2, +0.14 eV at −3 and +0.29 eV at −4. The results include those changes, while the structures and the relaxation that follows a capture are the first cell's. Any other charge takes the change of the nearest one that was repeated. Counting from the valence-band top, the first cell alone gave (+2/0) at 0.05 eV; (0/−1) at 2.37 eV; (−1/−2) at 2.51 eV; (−2/−3) at 3.97 eV; (−3/−4) at 4.11 eV. Not all of that is settled. A still larger cell might move (−3/−4) by up to as much again, either way.", "At a charge of −2, with two unpaired electrons and 71% of the atoms' spin on one Pd, it has 6 O at 2.16 to 2.26 Å, where Hf had 6 O at 2.09 Å. At a charge of −3, with one unpaired electron and 78% of the atoms' spin on one Pd, it has 6 O at 2.17 to 2.55 Å, where Hf had 6 O at 2.09 Å. At a charge of −1, with one unpaired electron and 66% of the atoms' spin on one Pd, it has 6 O at 2.05 to 2.27 Å, where Hf had 6 O at 2.09 Å. At a charge of 0, it has 6 O at 2.04 Å, where Hf had 6 O at 2.09 Å.", "These energies put the crystal 53 meV per atom above its competing phases of other formulas, so it is taken as level with them, which narrows the chemical potentials' range or fixes them.", "Of that relaxation, 0.40 eV is the correction for the cell's size, mostly for the ions' polarisation beyond it. The motion and its forces are only those within the cell. By the forces that set off that motion, the phonons' mean energy is 71 meV, and so the Huang–Rhys factor is 18. That makes the band 0.71 eV wide at half its height in the cold, and 0.75 eV at 300 K. The two states' parabolas cross 0.43 eV up, which is the classical barrier to capture without light. Any error in HSE06's gap passes into these energies. Stiff modes rule the phonons' mean energy, so the Huang–Rhys factor is a lower bound. This isn't the light of a transition within Pd's own d or f shells, which wasn't calculated. The electron is taken from its band's edge, though by this method it first traps itself in this crystal, by 0.37 eV, which would lower the zero-phonon line by as much. In our tests of an earlier version of this method in GaN, emission peaks were 0.15 to 0.9 eV too low, or 4 to 26% of its gap.", "Where Pd has a partly filled d or f shell, its levels are less sure, since r²SCAN misplaces such a shell.", "At a charge of +2, some of the holes are in a bond between the host's own O atoms. In r²SCAN the lowest such bond that we found in the perfect crystal, calculated likewise, has its own level (+2/0) 0.01 eV above the valence-band top. The defect's state in r²SCAN lies only 0.06 eV lower than it would with such holes in such bonds far away, so they are taken as the host's, and that method counts no charge from +2 up. Whether a charge more positive than 0 is stable isn't known, since that turns on an energy that this method can't give.", "These numbers aren't settled, and are only for information. With the Fermi level at the valence-band top, the formation energy came out at 1.38 eV at a charge of +2 and 1.55 eV at +1. Counted from the valence-band top, the runs put the level (+2/0) at 0.04 eV.", "O₂ is taken as no richer than at 1000 K and 1 bar, and all else is at 0 K. With the Fermi level less than 2.09 eV below the conduction-band bottom its energy is below zero, so it would form until it had pushed the Fermi level back. No growth is in equilibrium with so unstable a crystal. ", "The charge −1 is stable by only 0.10 eV, which is within this method's error, so it may not be stable at all. HSE06 often makes so wide a gap too narrow, by a few tenths of an eV or, in the widest, by over 2 eV, so levels may lie further from one edge or both than is given, and one just inside the true gap may be missed. The edges' error also passes into the formation energies of charged states, and of those with a shallow or localised carrier.", "The chemical potentials rest on energies at 0 K in r²SCAN, by our DFT code, of the elements, the host and any competing phases, each relaxed within its symmetry and searched for lower magnetic states in small cells. Those phases were picked from lists of known and predicted crystals by earlier calculations and learned potentials' estimates, so one may have been missed. Unmeasured cells that seem to be only the host with a little of the guest weren't counted."], "on HSE06": ["Our DFT code then relaxed the perfect cell and seven of the defect's structures in HSE06, on the same lattice. The perfect cell's atoms moved by up to 0.01 Å, which gained 0.09 eV, and the defect's structures were given the same moves beforehand. The valence-band top and the gap of 5.36 eV are HSE06's by our DFT code for the crystal's own cell, whose atoms were relaxed likewise, but on a k-mesh and with its symmetry kept. That widened the gap by 0.06 eV.", "A charge of +1 or +2 isn't counted, since its last carriers may belong to the host, and stay near the defect only in so small a cell. But it may be a real state of the defect.", "At each structure's end our DFT code searched for a lower electronic state, with the net spin free. The atoms were held in that search, so it can miss a state that is lower only once they have moved. For the states that count it found none more than 0.03 eV lower.", "With r²SCAN, VASP also relaxed the states that are stable or nearly so in a larger supercell, of 144 atoms whose images lie 13.7 Å apart, and corrected them likewise. That changed their energies by +0.04 eV at +2, +0.03 eV at +1, +0.03 eV at 0, +0.04 eV at −1, +0.09 eV at −2, +0.14 eV at −3 and +0.29 eV at −4. HSE06 wasn't run in that cell, and its energies at those charges are given the same changes. A still larger cell might move a level by up to as much again, either way. Any other charge takes the change of the nearest one that was repeated.", "As the Fermi level rises through the gap, the defect's charge seems to go from +2 to +1, then 0, then −1, then −2, then −3, then −4. (+2/+1) isn't settled, and came out 0.12 eV above the valence-band top and 5.24 eV below the conduction-band bottom. (+1/0) isn't settled, and came out 0.38 eV above the valence-band top and 4.98 eV below the conduction-band bottom. (0/−1) lies 2.25 eV above the valence-band top and 3.11 eV below the conduction-band bottom. (−1/−2) lies 2.48 eV above the valence-band top and 2.88 eV below the conduction-band bottom. (−2/−3) lies 3.92 eV above the valence-band top and 1.43 eV below the conduction-band bottom. (−3/−4) lies 4.58 eV above the valence-band top and 0.78 eV below the conduction-band bottom.", "Counting from the valence-band top, the study from r²SCAN's energies, in HSE06's gap of 5.30 eV on r²SCAN's structure, has (+2/0) at 0.04 eV; (0/−1) at 2.37 eV; (−1/−2) at 2.57 eV; (−2/−3) at 4.01 eV; (−3/−4) at 4.26 eV. Not all of that study's levels are settled.", "At a charge of −2, with two unpaired electrons and 71% of the atoms' spin on one Pd, it has 6 O at 2.17 to 2.25 Å, where Hf had 6 O at 2.10 Å. At a charge of −1, with one unpaired electron and 64% of the atoms' spin on one Pd, it has 6 O at 2.04 to 2.26 Å, where Hf had 6 O at 2.10 Å. At a charge of −3, with one unpaired electron and 79% of the atoms' spin on one Pd, it has 6 O at 2.19 to 2.55 Å, where Hf had 6 O at 2.10 Å. At a charge of 0, it has 6 O at 2.02 Å, where Hf had 6 O at 2.10 Å.", "The defect's own relaxation in HSE06 gained 0.10 eV at +2, 0.37 eV at +1, 0.02 eV at 0, 0.01 eV at −1, 0.01 eV at −2, 0.01 eV at −3 and 0.02 eV at −4.", "At a charge of −1 the defect can capture an electron from the conduction-band bottom, which frees 2.88 eV. The atoms then move, by 1.7 amu^½ Å in mass-weighted distance, and give 1.31 eV to phonons, so the emission peaks at 1.57 eV. Of that relaxation, 0.37 eV is the correction for the cell's size, mostly for the ions' polarisation beyond it. The motion and its forces are only those within the cell. By the forces that set off that motion, the phonons' mean energy is 74 meV, and so the Huang–Rhys factor is 18. That makes the band 0.74 eV wide at half its height in the cold, and 0.78 eV at 300 K. The two states' parabolas cross 0.47 eV up, which is the classical barrier to capture without light. Any error in HSE06's gap passes into these energies. Stiff modes rule the phonons' mean energy, so the Huang–Rhys factor is a lower bound. This isn't the light of a transition within Pd's own d or f shells, which wasn't calculated. This hybrid's light, as it's calculated here, wasn't checked against measurement.", "Where Pd has a partly filled d or f shell, its levels are less sure, since its starting structures and spins come from semilocal functionals, and a hybrid too can misplace such a shell. That near the valence-band top, and at so high a charge, (+2/+1) may not lie in the gap at all, given the error of the correction for the cell's size.", "The charge −1 is stable by only 0.11 eV, which is within this method's error, so it may not be stable at all. HSE06 often makes so wide a gap too narrow, by a few tenths of an eV or, in the widest, by over 2 eV, so levels may lie further from one edge or both than is given, and one just inside the true gap may be missed.", "The search can miss holes that are trapped on separate anions, and the hybrid was given a further start for them only where its notes say so, on one choice of atoms. So a state with several holes may lie lower than any here, by some tenths of an eV or more, which would move or add levels on the valence band's side."], "on DD-RSH-CAM": ["Our DFT code then relaxed the perfect cell and seven of the defect's structures in DD-RSH-CAM, on the same lattice. The perfect cell's atoms moved by up to 0.02 Å, which gained 0.13 eV, and the defect's structures were given the same moves beforehand. The valence-band top and the gap of 6.52 eV are DD-RSH-CAM's by our DFT code for the crystal's own cell, whose atoms were relaxed likewise, but on a k-mesh and with its symmetry kept. That widened the gap by 0.09 eV. DD-RSH-CAM's share of exact exchange falls from 100% at short range to 22% at long range, which is the inverse of the crystal's electronic permittivity, and is half way between at 0.3 Å. Where a band edge is made of d levels whose shell isn't full, DD-RSH-CAM's gap can be far too wide: by 1 to 3 eV in the monoxides from MnO to NiO (Liu et al., 2020, J. Phys.: Condens. Matter 32, 015502). In our tests it is 0.7 eV too wide in TiO₂, whose shell is empty, and in LiCoO₂, whose cobalt has no moment, it is 6.5 eV where HSE06 gives 4.2.", "A charge of +1 or +2 isn't counted, since its last carriers may belong to the host, and stay near the defect only in so small a cell. But it may be a real state of the defect.", "At each structure's end our DFT code searched for a lower electronic state, with the net spin free. The atoms were held in that search, so it can miss a state that is lower only once they have moved. For the states that count it found none more than 0.03 eV lower.", "With r²SCAN, VASP also relaxed the states that are stable or nearly so in a larger supercell, of 144 atoms whose images lie 13.7 Å apart, and corrected them likewise. That changed their energies by +0.04 eV at +2, +0.03 eV at +1, +0.03 eV at 0, +0.04 eV at −1, +0.09 eV at −2, +0.14 eV at −3 and +0.29 eV at −4. DD-RSH-CAM wasn't run in that cell, and its energies at those charges are given the same changes. A still larger cell might move a level by up to as much again, either way. Any other charge takes the change of the nearest one that was repeated.", "As the Fermi level rises through the gap, the defect's charge seems to go from +2 to +1, then 0, then −1, then −2, then −3, then −4. (+2/+1) isn't settled, and came out 0.74 eV above the valence-band top and 5.78 eV below the conduction-band bottom. (+1/0) isn't settled, and came out 1.36 eV above the valence-band top and 5.16 eV below the conduction-band bottom. (0/−1) lies 2.63 eV above the valence-band top and 3.89 eV below the conduction-band bottom. (−1/−2) lies 2.70 eV above the valence-band top and 3.82 eV below the conduction-band bottom. (−2/−3) lies 4.82 eV above the valence-band top and 1.70 eV below the conduction-band bottom. (−3/−4) lies 5.77 eV above the valence-band top and 0.75 eV below the conduction-band bottom.", "Counting from the valence-band top, the study from r²SCAN's energies, in HSE06's gap of 5.3 eV, has (+2/0) at 0.04 eV; (0/−1) at 2.37 eV; (−1/−2) at 2.57 eV; (−2/−3) at 4.01 eV; (−3/−4) at 4.26 eV. Not all of that study's levels are settled.", "At a charge of −2, with two unpaired electrons and 75% of the atoms' spin on one Pd, it has 6 O at 2.19 to 2.25 Å, where Hf had 6 O at 2.10 Å. At a charge of −1, with one unpaired electron and 68% of the atoms' spin on one Pd, it has 6 O at 2.03 to 2.26 Å, where Hf had 6 O at 2.10 Å. At a charge of −3, with one unpaired electron and 82% of the atoms' spin on one Pd, it has 6 O at 2.23 to 2.54 Å, where Hf had 6 O at 2.10 Å. At a charge of 0, it has 6 O at 2.02 Å, where Hf had 6 O at 2.10 Å.", "The defect's own relaxation in DD-RSH-CAM gained 0.20 eV at +2, 0.79 eV at +1, 0.04 eV at 0, 0.02 eV at −1, 0.01 eV at −2, 0.05 eV at −3 and 0.07 eV at −4.", "At a charge of −1 the defect can capture an electron from the conduction-band bottom, which frees 3.82 eV. The atoms then move, by 1.8 amu^½ Å in mass-weighted distance, and give 1.50 eV to phonons, so the emission peaks at 2.32 eV. Of that relaxation, 0.39 eV is the correction for the cell's size, mostly for the ions' polarisation beyond it. The motion and its forces are only those within the cell. By the forces that set off that motion, the phonons' mean energy is 76 meV, and so the Huang–Rhys factor is 20. That makes the band 0.80 eV wide at half its height in the cold, and 0.84 eV at 300 K. The two states' parabolas cross 0.90 eV up, which is the classical barrier to capture without light. Any error in DD-RSH-CAM's gap passes into these energies. Stiff modes rule the phonons' mean energy, so the Huang–Rhys factor is a lower bound. This isn't the light of a transition within Pd's own d or f shells, which wasn't calculated. This hybrid's light, as it's calculated here, wasn't checked against measurement.", "Where Pd has a partly filled d or f shell, its levels are less sure, since its starting structures and spins come from semilocal functionals, and a hybrid too can misplace such a shell.", "The charge −1 is stable by only 0.04 eV, which is within this method's error, so it may not be stable at all.", "The search can miss holes that are trapped on separate anions, and the hybrid was given a further start for them only where its notes say so, on one choice of atoms. So a state with several holes may lie lower than any here, by some tenths of an eV or more, which would move or add levels on the valence band's side."]}, "run_times": ["HSE06 single point, with a search for lower states, in our DFT code, 2 runs (72 atoms): 493 to 878 s each on 8 vCPUs (AMD EPYC, Intel Xeon).", "HSE06 relaxation, with a search for lower states, in our DFT code, 8 runs (72 atoms): 308 to 5,085 s each on 8 vCPUs (AMD EPYC, Intel Xeon).", "HSE06 band edges of the host in our DFT code (6 atoms): 9 s on 16 vCPUs (AMD EPYC).", "HSE06 relaxation of the host's own cell in our DFT code (6 atoms): 38 s on 8 vCPUs (Intel Xeon).", "HSE06 band edges of the host in our DFT code (6 atoms): 15 s on 8 vCPUs (AMD EPYC).", "DD-RSH-CAM single point, with a search for lower states, in our DFT code, 2 runs (72 atoms): 762 to 1,257 s each on 8 vCPUs (AMD EPYC, Intel Xeon).", "DD-RSH-CAM relaxation, with a search for lower states, in our DFT code, 8 runs (72 atoms): 475 to 5,460 s each on 8 vCPUs (AMD EPYC, Intel Xeon).", "DD-RSH-CAM band edges of the host in our DFT code (6 atoms): 15 s on 16 vCPUs (AMD EPYC).", "DD-RSH-CAM relaxation of the host's own cell in our DFT code (6 atoms): 37 s on 8 vCPUs (AMD EPYC).", "DD-RSH-CAM band edges of the host in our DFT code (6 atoms): 45 s on 8 vCPUs (Intel Xeon).", "HSE06 single point of a reference in our DFT code, 2 runs (1 to 2 atoms): 21 to 61 s each on 8 vCPUs (AMD EPYC).", "r²SCAN single point, with a search for lower states, in our DFT code, 7 runs (72 atoms): 51 to 220 s each on 8 vCPUs (AMD EPYC, Intel Xeon).", "r²SCAN single point of a reference in our DFT code, 2 runs (1 to 2 atoms): 3 to 7 s each on 8 vCPUs (AMD EPYC).", "G₀W₀ of the host in our DFT code (6 atoms): 7 s on 16 vCPUs (AMD EPYC).", "G₀W₀ of a doped supercell in our DFT code, 2 runs (72 atoms): 120 to 125 s each on 16 vCPUs (Intel Xeon)."]}